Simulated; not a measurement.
{"formula": "RbCu2IBr2", "space_group": "P2_1/m", "property": "electric field gradients and quadrupole couplings", "method": {"name": "r²SCAN+rVV10", "program": "dft", "known_error": "In our tests on 74 crystals, 83 quadrupole couplings of various elements lay typically 10% from the measured ones, and within 25% four times in five, though small ones can be far off."}, "notes": ["The gradients are for atoms at rest. Vzz is the tensor's principal value of largest size. A coupling is the size of eQVzz/h, for the isotope's tabulated quadrupole moment Q (Stone, IAEA, INDC(NDS)-0833, 2021). A site's number counts its element's sites in the structure's order.", "Spin–orbit coupling is left out, which can move the gradients at and beside I. In our tests it moved some heavy elements' by next to nothing, and Bi's in Bi₂Se₃ by over half.", "The remaining notes are on the crystal's structure and ground state.", "r²SCAN+rVV10 puts Cu's and Ag's filled d levels too high, so such a compound's gap is typically 1 to 2 eV too narrow, and can close."], "structure": {"cell": {"a": 7.845, "b": 5.453, "c": 8.429, "beta": 109.66}, "sites": [["Rb", "2e", 0.1676, 0.25, 0.3491], ["Cu", "4f", 0.3904, 0.5002, 0.848], ["I", "2e", 0.6952, 0.25, 0.9172], ["Br", "2e", 0.109, 0.25, 0.7341], ["Br", "2e", 0.6185, 0.25, 0.4]], "relaxed_in": "r²SCAN+rVV10", "starting_structure": "a calculated one from the Open Quantum Materials Database"}, "values": {"sites": {"Rb": {"Vzz_1e21_V_per_m2": 1.84, "asymmetry": 0.0, "isotope": "87Rb", "quadrupole_coupling_size_MHz": 5.94, "highest_NQR_line_MHz": 2.97}, "Cu": {"Vzz_1e21_V_per_m2": 2.11, "asymmetry": 0.7, "Vzz_axis": "at 89° to its shortest bond (to Br)", "isotope": "63Cu", "quadrupole_coupling_size_MHz": 11.2, "highest_NQR_line_MHz": 6.07}, "I": {"Vzz_1e21_V_per_m2": 28.3, "asymmetry": 0.42, "isotope": "127I", "quadrupole_coupling_size_MHz": 472, "highest_NQR_line_MHz": 137}, "Br1": {"Vzz_1e21_V_per_m2": 18.3, "asymmetry": 0.66, "isotope": "79Br", "quadrupole_coupling_size_MHz": 137, "highest_NQR_line_MHz": 73.1}, "Br2": {"Vzz_1e21_V_per_m2": 19.0, "asymmetry": 0.69, "isotope": "79Br", "quadrupole_coupling_size_MHz": 142, "highest_NQR_line_MHz": 76.3}}}, "ground_state": {"method": "r²SCAN+rVV10", "program": "dft", "energy_above_hull_meV_per_atom": 0, "magnetic_order": "none"}, "notes_on_the_results": {"notes": ["By Löwdin's projections, Cu's d orbitals hold 9.89 electrons, and dxy + dx²−y² − (dxz + dyz)/2 − dz² is +0.01, with z along the axis of Vzz. These counts move charge from anions to cations, so they compare only between sites with like neighbours, and to about 0.03 electron. A positive imbalance makes Vzz more positive, but uneven p orbitals, which aren't counted, often outweigh it."]}, "run_times": {"this_property": ["r²SCAN+rVV10 single point with electric field gradients (12 atoms, 120 k-points): 7 s on 16 vCPUs (AMD EPYC).", "r²SCAN+rVV10 single point (12 atoms, 120 k-points): 19 s on 16 vCPUs (Intel Xeon).", "Together these used 6.9 vCPU-minutes."]}}